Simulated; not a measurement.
{"formula": "BaZnP2O7", "space_group": "P-1", "property": "the electronic and static permittivities, Born charges and optical vibrations at Γ", "method": {"name": "the dielectric response, starting from the crystal as relaxed in RPBE", "program": "our DFT code", "run_in": "RPBE", "as_run": ["Our DFT code calculated the response to a field and the vibrations at Γ by perturbation theory in RPBE, for the relaxed crystal."], "by_quantity": ["birefringence: RPBE, of the electrons alone, at long wavelengths; in size", "refractive index: RPBE, of the electrons alone, at long wavelengths"], "in_general": "Perturbation theory gives the electronic permittivity and, except in most magnets, the Born charges. Where it can't take the ground state's functional, another stands in. Harmonic vibrations give the ions' part. Against measurements, r²SCAN's electronic permittivity was typically 5% off (HSE06's 2%), at worst 31% high or 66% low, and the top frequency 3%. Across 120 crystals, r²SCAN's static permittivity was typically 4% off below 20, and 21% above. Our DFT code gives the electrons' response and force constants. A repeat uses VASP. Our own scripts take slopes where runs give only forces or Berry phases, impose symmetry and sum rules, find the modes, and apply Gonze and Lee's formulas."}, "notes": ["Our DFT code calculated the response to a field and the vibrations at Γ by perturbation theory in RPBE, for the relaxed crystal."], "values": {"electronic_permittivity": 2.76, "static_permittivity": 11.2, "refractive_index": 1.661, "birefringence": 0.075, "lowest_optical_vibration_at_Γ_in_cm⁻¹": 32, "highest_vibration_at_Γ_without_the_longitudinal_shift_in_cm⁻¹": 1148, "highest_vibration_at_Γ_with_the_longitudinal_shift_in_cm⁻¹": 1170}, "structure": {"cell": {"a": 5.548, "b": 8.015, "c": 7.771, "alpha": 102.44, "beta": 97, "gamma": 93.28}, "sites": [["Ba", "2i", 0.2059, 0.2942, 0.4365], ["Zn", "2i", 0.233, 0.1042, 0.8743], ["P", "2i", 0.2877, 0.7617, 0.2707], ["P", "2i", 0.301, 0.7067, 0.8844], ["O", "2i", 0.0586, 0.8638, 0.2901], ["O", "2i", 0.1412, 0.86, 0.8762], ["O", "2i", 0.21, 0.5556, 0.7319], ["O", "2i", 0.2571, 0.6454, 0.0668], ["O", "2i", 0.3072, 0.6387, 0.3959], ["O", "2i", 0.4223, 0.2366, 0.1014], ["O", "2i", 0.4754, 0.1173, 0.701]], "relaxed_in": "RPBE", "starting_structure": "a measured one from the Crystallography Open Database"}, "notes_on_the_results": {"notes": ["Electronic permittivity ε∞, with the ions held: principal values of 2.64, 2.74 and 2.89, with a mean of 2.76. Well below the gap and above the vibrations, the mean gives a refractive index of 1.661, and the birefringence is 0.075.", "Born charges in e, as means over directions, with their range over an element's sites: Ba +2.81, Zn +2.17, P +3.30 to +3.33, O −1.71 to −1.60.", "Static permittivity, with the ions free and the cell held: principal values of 8.76, 11.5 and 13.2, with a mean of 11.2. Of the 8.41 that the ions add to the mean, 1.62 comes from the vibration at 62 cm⁻¹ (kinetic energy 55% Ba, 23% O and 14% Zn), 1.51 from that at 48 cm⁻¹ (50% O, 33% Ba and 13% Zn) and 1.44 from that at 79 cm⁻¹ (54% O, 33% Ba and 11% P). The polar vibrations' mean frequency, weighted by what each adds and taken over inverse squares, is 76 cm⁻¹.", "Optical vibrations at Γ, without the longitudinal shift, run from 32 to 1148 cm⁻¹, and number 63. The lowest one's kinetic energy is 66% O, 16% Zn and 10% P, and the highest one's 56% O and 44% P. With the field that a long polar wave brings, the highest frequency in any direction is 1170 cm⁻¹."]}, "run_times": {"this_calculation": ["Our DFT code, RPBE DFPT Γ-point phonons, permittivity and Born charges with their ground state (22 atoms, 36 k-points, further k-points of its own for the field's response): 79 s on 16 vCPUs (Intel Xeon)."]}}